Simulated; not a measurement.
{"formula": "Sr2FeHfO6", "space_group": "Fm-3m", "property": "orbital make-up of the electronic states", "method": {"name": "r²SCAN+U (U = 2.5 eV on Fe), with Löwdin's projections of the states", "program": "our DFT code", "known_error": "In our tests on eleven compounds of Cr to Ni, VASP's U, which acts on other orbitals than our DFT code's, gave the d states 1 to 9 points more of the valence edge, in one made the lowest empty state another band's, and moved the d states' centre up by up to 0.4 eV and the anion's p down by up to 0.6 in the five where those were compared, while another choice of orbitals often changes a share by 10 to 60% of itself."}, "notes": ["Our DFT code projects the states on free atoms' orbitals, made orthogonal by Löwdin's method, and our own script averages over energy, so counts and shares are approximate.", "A shell's centre is the mean energy of the middle 80% of its filled states, over all its element's atoms, and its marks are the means around their 10% and 90% points. Its count includes its share of the bonds, so a formally empty shell has one too.", "What a shell has below the lowest energy that is counted, as in the 2s bands of N, O and F, is left out, so its count can be short.", "Energies are from the Fermi level, and states are counted down to −12 eV. A shell may have gaps between its marks, so its centre is a mean and needn't be a level. Weight in a distant band can pull a mark far out, and the centre too.", "The U lowers the filled states of the shell that it acts on and raises the empty ones, so these figures depend on its size.", "Densities of states are of both spins, and are converged to about 5%, except beside narrow peaks and in dips. Those at the Fermi level are averaged over about 0.1 eV, so beside a steep edge they take in its tail.", "The rest of the states lies in shells that aren't named, such as most elements' outer s, or in no orbital, as between the atoms. Most metals' empty p shells aren't projected on, so their neighbours' counts and shares take in part of that weight.", "The empty d shell of Sr is projected on for the shares, and not for the counts.", "The d shell of Sr is wide enough to take in part of the neighbours' states, so its weight at the Fermi level can be too high.", "These states are calculated without spin–orbit coupling, which would split Hf 5d.", "The remaining notes are on the crystal's structure and ground state.", "r²SCAN+U can choose the wrong magnetic order, or give one to a crystal that really has none."], "caution": "The crystal's structure or ground state is in some doubt; see the notes after the results.", "structure": {"cell": {"a": 7.963}, "sites": [["Sr", "8c", 0.25, 0.25, 0.25], ["Fe", "4a", 0, 0, 0], ["Hf", "4b", 0.5, 0.5, 0.5], ["O", "24e", 0.2433, 0, 0]], "relaxed_in": "r²SCAN+U (U = 2.5 eV on Fe)", "starting_structure": "a calculated one from the Materials Project"}, "values": {"filled_shells": {"Fe 3d": {"electrons_per_atom": 5.6, "centre_eV": -6.07, "lower_mark_eV": -6.9, "upper_mark_eV": -2.3}, "Hf 5d": {"electrons_per_atom": 1.9, "centre_eV": -3.7, "lower_mark_eV": -5.3, "upper_mark_eV": -2.1}, "O 2p": {"electrons_per_atom": 5.1, "centre_eV": -2.68, "lower_mark_eV": -5.0, "upper_mark_eV": -1.1}}, "states_at_the_fermi_level_per_eV_per_atom": 0.13, "mean_states_per_eV_per_atom_in_ranges_from_the_fermi_level": {"−1.5 to 0 eV": 0.48, "−0.3 to 0 eV": 0.12, "0 to 0.3 eV": 0.16, "0 to 1.5 eV": 0.067}, "shares_at_the_fermi_level_percent": {"O 2p": 69, "Fe 3d": 22, "Hf 5d": 3, "the rest": 6}, "states_at_the_fermi_level_per_eV_per_atom_of_its_element": {"Sr 4d": 0.002, "Fe 3d": 0.28, "Hf 5d": 0.034, "O 2p": 0.15}}, "ground_state": {"method": "r²SCAN+U", "program": "our DFT code", "energy_above_hull_meV_per_atom": 54, "magnetic_order": "antiferromagnetic"}, "notes_on_the_results": {"notes": ["Within 1.5 eV of the Fermi level the density of states, per eV and atom and averaged over about 0.1 eV, is highest (1.28) at the lower end of that range. Within 1.5 eV of the Fermi level it is lowest (0.000) at +1.20 eV.", "The remaining notes are on the crystal's structure and ground state.", "Another structure of this formula, one from the Materials Project in space group C2/m, lies 8 meV per atom below the crystal.", "The Fe ions lie on a symmetry axis and, by a rough count from the net moment, may have their d level partly filled, and no run started from a Jahn–Teller distortion that alternates from ion to ion. So r²SCAN+U could have missed a gap that needs such a distortion, or an order of the orbitals or charges.", "The electrons with a U may settle in several states, and this is the lowest that a search found in this cell.", "The crystal comes out as a metal with its U, which suits insulators: a U favours moments, and an order of charges or orbitals that would open a gap can be missed."]}, "run_times": {"this_property": ["Our DFT code, r²SCAN+U single point with density of states, 2 runs (20 atoms, 245 k-points, 1,296-point k-mesh for the density of states, spin-polarised): 69 to 76 s each on 16 vCPUs (AMD EPYC).", "Of these, the runs added for the analysis of the shells (methods run: r²SCAN+U) used 18 vCPU-minutes.", "Of these, the runs added for the analysis of the Fermi level (methods run: r²SCAN+U) used 20 vCPU-minutes.", "A calculation may also rest on runs that weren't added for it."]}}